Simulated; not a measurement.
{"formula": "LaScTe3", "space_group": "Pnma", "property": "relaxed structure and formation energy", "method": {"name": "r²SCAN+rVV10", "program": "dft"}, "notes": ["A learned potential took the relaxation's first steps, and DFT finished it. No distortion of lower symmetry was looked for, except any that an order of spins or orbitals brings, so the crystal may be unstable against one.", "The values with spin–orbit coupling rest on a further run, with no atom moved. All the others leave it out. The states at the Fermi level that it has with the coupling are averaged over about 0.1 eV.", "The hull is built from a list of measured and predicted phases of these elements, in the same method. Most of those were relaxed by a learned potential and then loosely by DFT, which in a few left the potential's cell as it was.", "In our tests the cohesive energies of 22 transition metals missed by 0.4 eV per atom on average, and a compound carries its elements' errors in proportion.", "A label such as Te1 counts that element's sites, in the structure's order.", "The formation energy is relative to double hcp La, hcp Sc (ferromagnetic in r²SCAN+rVV10, unlike the real metal; the moments lower that metal by about 40 meV per Sc atom) and trigonal Te."], "caution": "Some of these results are doubtful; see the notes after them.", "values": {"formation_energy_eV_per_atom": -1.645, "energy_above_hull_meV_per_atom": 28, "cohesive_energy_eV_per_atom": 4.84, "band_gap_eV": 0.06, "gap_is_direct": false, "least_direct_gap_eV": 0.1, "density_g_per_cm3": 6.24, "volume_Å3_per_atom": 30.18, "magnetic_order": "none", "formation_energy_with_spin_orbit_eV_per_atom": -1.637, "band_gap_with_spin_orbit_eV": 0.0, "states_at_fermi_level_with_spin_orbit_per_eV_per_atom": 0.03, "dimensions_of_bonding": 3, "is_polar": false, "nearest_neighbours_Å": {"Sc–Te": 2.83, "La–Te": 3.32}, "neighbours": {"La": "9 Te at 3.32 to 3.61 Å", "Sc": "6 Te at 2.83 to 2.93 Å [ScTe₆ octahedron, angles 83 to 97°]", "Te1": "1 Sc at 2.85 Å and 4 La (2 at 3.41 and 2 at 3.43 Å)", "Te2": "2 Sc at 2.93 Å (96° apart) and 3 La (2 at 3.32 and 1 at 3.60 Å)", "Te3": "3 Sc (1 at 2.83 and 2 at 2.92 Å) and 2 La at 3.34 and 3.61 Å"}, "shortest_distances_of_other_pairs_Å": {"Sc–Sc": 3.9}, "lowest_mixture_of_other_formulas": [{"formula": "La3ScTe6", "space_group": "Pnnm", "share_of_atoms": 0.667, "formation_energy_eV_per_atom": -1.788, "structure_is_by_analogy": true}, {"formula": "Sc2Te3", "space_group": "Fddd", "share_of_atoms": 0.333, "formation_energy_eV_per_atom": -1.442, "structure_is_from": "the Materials Project"}], "energy_above_that_mixture_meV_per_atom": 28}, "structure": {"cell": {"a": 9.095, "b": 4.366, "c": 15.2}, "sites": [["La", "4c", 0.0909, 0.25, 0.1729], ["Sc", "4c", 0.3429, 0.25, 0.9503], ["Te", "4c", 0.1888, 0.25, 0.7866], ["Te", "4c", 0.3452, 0.25, 0.5126], ["Te", "4c", 0.4772, 0.25, 0.1184]], "relaxed_in": "r²SCAN+rVV10", "before_relaxation": {"source": "a calculated one from the Alexandria database", "space_group": "Pnma", "cell": {"a": 9.113, "b": 4.383, "c": 15.264}, "sites": [["La", "4c", 0.0912, 0.25, 0.1727], ["Sc", "4c", 0.3438, 0.25, 0.9507], ["Te", "4c", 0.1889, 0.25, 0.7865], ["Te", "4c", 0.3459, 0.25, 0.5123], ["Te", "4c", 0.476, 0.25, 0.1194]]}}, "notes_on_the_results": {"notes": ["With a gap as narrow as this crystal's, r²SCAN+rVV10 can put the wrong valley lowest, as it does in Ge.", "Through its 9 Te, La shares faces with 4 La and 1 Sc, edges with 2 La and 4 Sc, and corners with 4 La and 5 Sc. Through its 6 Te, Sc shares a face with 1 La, edges with 4 La and 4 Sc, and corners with 5 La.", "Another structure of this formula, one built by analogy with a form of LaScO₃, in space group Pnma too but with its atoms arranged differently, lies 26 meV per atom below the crystal. That structure has a formation energy of −1.671 eV per atom and 31.6 Å³ per atom, and is listed with 20 atoms in its primitive cell. On its own mesh of k-points, that structure's gap is 0.9 eV in r²SCAN+rVV10 (a full calculation, which looks between those k-points, may find it up to 1 eV narrower, or closed).", "The relaxed crystal is itself among the listed phases, one from Alexandria.", "No moments survive from a start with parallel spins.", "The band gap is indirect, from a point near k = (0, 0, 0.39) to a point near k = (0.16, 0, 0). At their nearest, the two edges' k-points lie 0.19 Å⁻¹ apart. The least direct gap lies at a point near k = (0.13, 0, 0.25). Here k is in the reciprocal axes of the conventional cell.", "With spin–orbit coupling any gap is at most 0.03 eV.", "In r²SCAN+rVV10, a gap as narrow as this crystal's is often half the real one, or less."], "on_the_method": {"known_error": "On compounds with a large volume per atom in our tests, it missed measured formation enthalpies by 0.06 eV per atom and volumes by 1.7% on average. Its competing phases and elements may have used any of our builds. Put on one zero, their energies agreed within 0.13 meV per atom in nine of ten, but about one magnetic run in fifty ended in another state."}}, "run_times": {"relaxation_and_ground_state": ["The learned potential PET-MAD, first guess at the structure, which DFT may not use (20 atoms): 14 s on 4 vCPUs (AMD EPYC).", "r²SCAN+rVV10 single point, 3 runs (20 atoms): from 20 s (30 k-points, light settings) to 37 s (16 k-points, spin-polarised) on 4 vCPUs (AMD EPYC), summing to 79 s.", "r²SCAN+rVV10 single point, 3 runs (20 atoms): from 12 s (30 k-points, spin-polarised, light settings) to 15 s (96 k-points) on 16 vCPUs (AMD EPYC), summing to 40 s.", "r²SCAN+rVV10 relaxation (20 atoms, 36 k-points, 5 steps): 19 s on 16 vCPUs (AMD EPYC).", "r²SCAN+rVV10 single point with band energies, 6 runs (20 atoms, 36 k-points): from 13 s (bands at 22 k-points) to 32 s (bands at 72 k-points) on 16 vCPUs (AMD EPYC), summing to 1.9 min.", "r²SCAN+rVV10+SOC single point with band energies (20 atoms, 30 k-points, bands at 16 k-points): 44 s on 16 vCPUs (AMD EPYC).", "r²SCAN+rVV10+SOC single point with density of states (20 atoms, 32 k-points, 256-point k-mesh for the density of states): 18 min on 16 vCPUs (AMD EPYC).", "Together these used 5.8 vCPU-hours."]}}